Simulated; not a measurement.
{"material": "amorphous TiO₂", "defect": "Br in place of O", "method": "These results are calculated by density functional theory, in the hybrid HSE06 unless a key names another functional. The film is modelled by 6 periodic cells, with no surface, which were chosen from 8 for a low energy and a wide gap. First the learned potential PET-MAD-S 1.6 quenched them from the melt at about 50 K/ps, with springs to keep hot anions from pairing. r²SCAN then aged each by keeping whichever of over 100 local disturbances lowered it, and r²SCAN+rVV10 relaxed it to zero stress. Plain r²SCAN then relaxed its atoms once more. Each site is a random O atom of a cell. The film only relaxes about the defect, and isn't melted or annealed with it, so an impurity that was there during growth may be bonded otherwise. Our plane-wave PAW DFT code relaxed each charge at fixed volume and spin, first in r²SCAN (500 eV) from distorted starts and from the neighbouring charges' structures, and then in HSE06 (450 eV) from the best of those, at Γ. Spin–orbit coupling and zero-point motion are left out. Charged cells have Kumagai and Oba's correction, and vertical levels that of Gake et al., both in our own code, with the film's dielectric constants from perturbation theory in r²SCAN, at Γ in one to three of its cells.", "known_error": "In our tests, mostly on vacancies, H and main-group guests in oxides and nitrides, a site's thermodynamic level in HSE06 moved by 0.05 eV in VASP at the same structures (root mean square), by 0.2 in a cell four times as large, and by 0.2 with 60% more starts, which moved a mean of six sites by 0.1. Most hardly moved, and a few by 1 eV or more. Those starts moved HSE06's vertical levels by 0.4 eV, and formation energies in both HSE06 and r²SCAN by 0.2, apart from two sites in Si₃N₄. Where we compared them, HSE06's gaps of such cells lay from about 1.5 eV under measured ones (SiO₂ and AlN) to about 1 over (Nb₂O₅), so whether a level near an edge is in a real film's gap isn't settled.", "check_against_measurements": "In HSE06, eleven vertical levels in amorphous oxides were 0.9 eV from measured absorption, photoemission and detrapping energies (root mean square), which misses our bar of 0.6, though an absorption also has the attraction that these leave out. The error in a change was 1.2 eV, against 2.1 for predicting none. HSE06's thermodynamic levels in two silicate glasses failed against redox potentials in melts: under 80% of pairs were in order, and changes were worse than predicting none. A melt compensates each charge and these cells don't, and the errors follow the defect's charge, by about 1 eV for each unit.", "definitions": "A level is the Fermi level at which two relaxed charges are equal in energy, whatever barrier lies between them. A vertical level keeps the atoms of its first charge, and has no attraction between electron and hole. Each method's edges are its own highest filled and lowest empty levels of the same cell with nothing added. They can be tail states, and they and the film's own traps can lie on the miscoordinated atoms that a fast quench leaves. U is the level at which a charge gains an electron less that at which it loses one. It is given only at sites where every carrier is on or beside the defect, so its mean needn't be the difference of the mean levels. A carrier counts as spread if under about half of it lies in a sphere of 15 atoms' volume. So small a cell can't hold a shallow, hydrogen-like state. A state with no unpaired electron is spin-restricted. Each method has its own state of each charge, which is the lowest that it found, except that one with a spread carrier has to be 0.7 eV lower to count, and one with a carrier trapped elsewhere 0.5 eV. Charges that weren't tried can be lower, as the film itself can trap further carriers. A bond is any contact within 0.45 Å of the covalent radii's sum that no third atom bridges at over 80°. Formation energies have the Fermi level at the method's own valence edge, and exchange atoms with solid Br₂ and O₂ molecules. They leave out what the glass itself gained, where undoing the defect shows a gain. An atom's spin or share is that in its Voronoi cell.", "charges_tried": ["+1", "0", "−1"], "site": "6 of 6", "place_angstrom": [6.11, 7.77, 0.71], "bonds_of_the_O_that_was_there_in_r2scan": "Ti at 1.94, Ti at 1.98, Ti at 1.98 Å", "the_host_cells_atoms_by_number_of_bonds_in_r2scan": {"O": {"2": 15, "3": 45, "4": 12}, "Ti": {"5": 8, "6": 23, "7": 5}}, "structure_before_relaxing_made_from_the_r2scan_host": {"lattice_angstrom": [[10.582, -0.169, -0.152], [-0.168, 10.951, 0.12], [-0.153, 0.122, 10.548]], "positions_angstrom": {"O1": [-0.01, 3.15, 8.22], "O2": [9.37, 5.27, 8.88], "O3": [4.66, -0.02, 1.69], "O4": [3.52, 3.83, 6.7], "O5": [1.16, 2.45, 2.52], "O6": [7.96, 3.39, 7.78], "O7": [9.93, 7.89, 6.51], "O8": [0.43, 7.26, 8.75], "O9": [1.83, 9.92, 9.15], "O10": [1.32, 9.81, 6.56], "O11": [4.61, 10.17, 10.16], "O12": [5.74, 5.97, 4.16], "O13": [5.62, 3.78, 8.56], "O14": [8.03, 3.57, 0.27], "O15": [0.67, 0.61, 4.63], "O16": [9.16, 1.46, 3.09], "O17": [7.42, 1.65, 5.21], "O18": [1.47, 5.74, 0.22], "O19": [4.72, 2.76, 0.78], "O20": [10.18, -0.33, 0.87], "O21": [1.76, 2.77, 5.14], "O22": [5.36, 8.09, 8.54], "O23": [0.26, 4.29, 3.61], "O24": [9.64, 9.71, 8.53], "O25": [5.68, 10.99, 4.35], "O26": [4.63, 3.5, 3.89], "O27": [6.1, 4.71, 1.46], "O28": [6.47, 1.17, 0.17], "O29": [2.71, 4.11, 1.88], "O30": [10.23, 8.82, 3.35], "O31": [8.55, 1.42, 9.38], "O32": [7.33, 10.29, 2.22], "O33": [3.77, 10.02, 7.43], "O34": [7.59, 6.44, 2.45], "O35": [2.42, 8.8, 2.45], "O36": [0.41, 1.0, 9.59], "O37": [1.6, 11.02, 2.26], "O38": [7.51, 7.66, 5.13], "O39": [1.88, 4.78, 8.23], "O40": [8.64, 7.13, 0.03], "O41": [3.81, 5.35, 9.89], "O42": [2.73, 7.62, 7.74], "O43": [9.64, 6.5, 4.27], "O44": [8.19, 5.31, 6.35], "O45": [0.36, 5.3, 6.32], "O46": [4.0, 1.53, 8.75], "O47": [7.36, 9.68, 10.12], "O48": [9.75, 5.23, 1.09], "O49": [1.84, 1.57, 7.21], "O50": [6.51, 9.68, 6.74], "O51": [2.88, 5.04, 4.55], "O52": [3.11, 10.13, 4.9], "O53": [6.7, 5.86, 9.69], "O54": [5.56, 5.92, 6.8], "O55": [6.58, 1.99, 2.82], "O56": [8.51, 10.13, 4.84], "O57": [3.34, 1.38, 3.77], "O58": [4.65, 8.32, 5.73], "O59": [1.79, 7.45, 5.09], "O60": [7.66, 7.31, 7.89], "O61": [5.93, 3.48, 5.94], "O62": [0.57, 8.12, 0.8], "O63": [5.29, 8.68, 2.81], "O64": [2.96, 7.82, 10.3], "O65": [0.15, 3.09, 0.41], "O66": [2.66, 1.29, 0.13], "O67": [7.97, 4.11, 4.16], "O68": [9.87, 2.75, 5.64], "O69": [4.68, 1.25, 6.09], "O70": [1.31, 6.26, 2.64], "O71": [4.0, 6.35, 1.9], "Ti72": [6.78, 5.05, 8.0], "Ti73": [7.83, 5.43, 0.76], "Ti74": [2.17, 0.76, 5.47], "Ti75": [6.95, 7.91, 9.56], "Ti76": [10.16, 6.58, 10.28], "Ti77": [2.37, 7.3, 1.41], "Ti78": [5.65, 1.98, 4.56], "Ti79": [6.58, 2.72, 1.18], "Ti80": [0.74, 4.36, 1.75], "Ti81": [4.63, 4.91, 5.28], "Ti82": [11.09, 9.3, 1.92], "Ti83": [7.84, 5.87, 4.22], "Ti84": [0.95, 1.36, 0.87], "Ti85": [4.27, 4.63, 0.94], "Ti86": [-0.04, 2.32, 4.13], "Ti87": [3.79, 9.01, 8.99], "Ti88": [0.86, 6.01, 4.39], "Ti89": [5.02, 10.27, 5.98], "Ti90": [7.78, 0.33, 3.63], "Ti91": [4.69, 2.73, 7.41], "Ti92": [8.13, 3.26, 5.85], "Ti93": [9.2, 3.14, 9.23], "Ti94": [3.24, 10.59, 3.04], "Ti95": [9.7, 6.07, 7.18], "Ti96": [6.29, 7.83, 6.63], "Ti97": [2.78, 3.29, 3.62], "Ti98": [9.21, 8.47, 4.88], "Ti99": [4.68, 1.02, -0.04], "Ti100": [2.35, 6.23, 9.11], "Ti101": [1.21, 3.59, 6.98], "Ti102": [0.48, 9.05, 8.02], "Ti103": [9.09, -0.21, 9.76], "Ti104": [2.06, 0.79, 8.9], "Ti105": [2.75, 8.54, 6.1], "Ti106": [5.65, 6.99, 2.47], "Ti107": [5.99, 9.63, 1.24], "Br108": [6.11, 7.77, 0.71]}}, "gap_in_hse06_ev": 4.19, "gap_in_r2scan_ev": 2.93, "levels": [{"charges": "+1/0", "above_valence_edge_in_hse06_ev": 3.52, "below_conduction_edge_in_hse06_ev": 0.66, "above_valence_edge_in_r2scan_ev": 2.79, "notes_on_hse06": ["Here the spin changes on the atoms beside the Br, and hardly on the Br itself."]}, {"charges": "0/−1", "above_valence_edge_in_hse06_ev": 3.44, "below_conduction_edge_in_hse06_ev": 0.74, "above_valence_edge_in_r2scan_ev": 2.93, "notes_on_hse06": ["Here a carrier lies mainly on the film's atoms beyond the defect's first neighbours at charge −1, in a trap that the film has anyway or that the defect made."]}, {"charges": "+1/−1", "above_valence_edge_in_hse06_ev": 3.48, "below_conduction_edge_in_hse06_ev": 0.7, "above_valence_edge_in_r2scan_ev": 2.86, "notes_on_hse06": ["Here a carrier lies mainly on the film's atoms beyond the defect's first neighbours at charge −1, in a trap that the film has anyway or that the defect made."]}], "vertical_levels": [{"from_charge": "0", "to_charge": "+1", "above_valence_edge_in_hse06_ev": 2.56, "below_conduction_edge_in_hse06_ev": 1.62}], "states_in_hse06": [{"charge": "+1", "unpaired_electrons": 0, "lowest_of_the_charges_tried_at_fermi_levels": "below 3.48 eV", "formation_energy_in_r2scan_ev": 1.69, "correction_included_in_hse06_ev": 0.15, "bonds_of_the_added_Br": "Ti at 2.48, Ti at 2.58, Ti at 3.10 Å", "unpaired_electrons_tried_in_either_method": [0], "starts": {"HSE06": 2, "r²SCAN": 8}, "largest_force_ev_per_angstrom": 0.027, "relaxed_positions_of_atoms_that_moved_over_0.15_angstrom": {"O11": [4.58, 10.35, 9.98], "O12": [5.29, 6.11, 4.31], "O34": [7.88, 6.18, 2.47], "O35": [2.28, 8.72, 2.43], "O41": [3.84, 5.45, 10.06], "O43": [9.78, 6.47, 4.39], "O47": [7.45, 9.78, 10.02], "O59": [2.3, 7.4, 4.84], "O60": [7.73, 7.44, 7.81], "O63": [4.52, 8.88, 3.25], "O71": [3.75, 6.42, 2.09], "Ti75": [7.06, 7.9, 9.4], "Ti77": [2.26, 7.3, 1.27], "Ti83": [8.03, 5.89, 4.2], "Ti85": [4.3, 4.79, 1.12], "Ti88": [0.98, 5.9, 4.33], "Ti94": [3.37, 10.38, 3.0], "Ti99": [4.5, 1.18, 0.03], "Ti103": [9.26, -0.13, 9.69], "Ti106": [3.99, 7.32, 3.8], "Ti107": [6.36, 10.28, 0.78], "Br108": [5.91, 7.86, 1.07]}}, {"charge": "0", "unpaired_electrons": 1, "carriers": "on or beside the defect", "formation_energy_in_r2scan_ev": 4.48, "bonds_of_the_added_Br": "Ti at 2.52, Ti at 2.54, Ti at 2.97 Å", "atoms_with_most_spin": [{"atom": "Ti107", "spin": 0.84, "from_the_added_atom_angstrom": 2.5, "bonds": "O at 1.82, O at 2.04, O at 2.06, O at 2.08, O at 2.24, Br at 2.52 Å"}], "other_minima": [{"uncorrected_energy_over_this_in_hse06_ev": 0.25, "unpaired_electrons": 1}, {"uncorrected_energy_over_this_in_hse06_ev": 0.34, "unpaired_electrons": 1}], "unpaired_electrons_tried_in_either_method": [1], "starts": {"HSE06": 4, "r²SCAN": 13}, "largest_force_ev_per_angstrom": 0.028, "relaxed_positions_of_atoms_that_moved_over_0.15_angstrom": {"O3": [4.57, 0.09, 1.6], "O11": [4.56, 10.33, 9.99], "O12": [5.26, 6.11, 4.29], "O34": [7.91, 6.15, 2.48], "O35": [2.25, 8.72, 2.43], "O41": [3.84, 5.45, 10.04], "O43": [9.8, 6.47, 4.39], "O47": [7.47, 9.73, 9.93], "O59": [2.3, 7.41, 4.82], "O60": [7.73, 7.48, 7.78], "O63": [4.52, 8.9, 3.2], "O67": [7.85, 4.12, 4.28], "O71": [3.72, 6.43, 2.09], "Ti75": [7.06, 7.93, 9.38], "Ti77": [2.24, 7.31, 1.27], "Ti83": [8.05, 5.89, 4.21], "Ti85": [4.29, 4.8, 1.12], "Ti88": [0.99, 5.9, 4.33], "Ti94": [3.32, 10.4, 2.98], "Ti99": [4.53, 1.2, 0.04], "Ti103": [9.2, -0.14, 9.68], "Ti106": [3.99, 7.36, 3.77], "Ti107": [6.28, 10.24, 0.81], "Br108": [5.95, 7.75, 1.04]}}, {"charge": "−1", "unpaired_electrons": 2, "carriers": "some trapped elsewhere in the film", "lowest_of_the_charges_tried_at_fermi_levels": "above 3.48 eV", "formation_energy_in_r2scan_ev": 7.41, "correction_included_in_hse06_ev": -0.08, "bonds_of_the_added_Br": "Ti at 2.52, Ti at 2.53, Ti at 2.98 Å", "atoms_with_most_spin": [{"atom": "Ti107", "spin": 0.84, "from_the_added_atom_angstrom": 2.5, "bonds": "O at 1.83, O at 2.04, O at 2.06, O at 2.08, O at 2.22, Br at 2.52 Å"}, {"atom": "Ti101", "spin": 0.83, "from_the_added_atom_angstrom": 7.8, "bonds": "O at 1.93, O at 2.01, O at 2.08, O at 2.08, O at 2.18, O at 2.21, O at 2.34 Å"}], "other_minima": [{"uncorrected_energy_over_this_in_hse06_ev": 0.23, "unpaired_electrons": 2}, {"uncorrected_energy_over_this_in_hse06_ev": 0.79, "unpaired_electrons": 0}], "unpaired_electrons_tried_in_either_method": [0, 2], "starts": {"HSE06": 3, "r²SCAN": 22}, "largest_force_ev_per_angstrom": 0.025, "relaxed_positions_of_atoms_that_moved_over_0.15_angstrom": {"O3": [4.58, 0.08, 1.57], "O11": [4.57, 10.34, 9.97], "O12": [5.24, 6.1, 4.28], "O24": [9.69, 9.79, 8.39], "O34": [7.88, 6.15, 2.49], "O35": [2.24, 8.72, 2.46], "O41": [3.85, 5.47, 10.07], "O43": [9.78, 6.48, 4.37], "O45": [0.52, 5.39, 6.34], "O47": [7.47, 9.72, 9.92], "O49": [1.82, 1.41, 7.14], "O51": [2.78, 4.9, 4.55], "O59": [2.32, 7.39, 4.83], "O60": [7.73, 7.48, 7.79], "O63": [4.54, 8.91, 3.2], "O67": [7.86, 4.11, 4.29], "O71": [3.71, 6.44, 2.11], "Ti72": [6.71, 4.91, 8.02], "Ti75": [7.06, 7.92, 9.4], "Ti77": [2.23, 7.31, 1.27], "Ti83": [8.05, 5.88, 4.22], "Ti85": [4.28, 4.81, 1.12], "Ti88": [0.98, 5.88, 4.35], "Ti94": [3.33, 10.4, 2.96], "Ti97": [2.81, 3.12, 3.56], "Ti99": [4.52, 1.21, 0.03], "Ti103": [9.19, -0.12, 9.68], "Ti106": [3.99, 7.37, 3.77], "Ti107": [6.29, 10.24, 0.79], "Br108": [5.95, 7.75, 1.04]}}]}